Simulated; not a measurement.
{"material": "amorphous Sn₆₅Ga₃₅ oxide", "nominal_atomic_percent": {"Ga": 12.39, "O": 64.6, "Sn": 23.01}, "how_its_cells_were_made": "The learned potential PET-MAD-S 1.6 cooled 6 melts of about 98 atoms (starting temperature 3300 to 3900 K) at 74 to 86 K/ps, with its pressure corrected to DFT's, to 45% of their starting temperature, and then to 300 K in a few ps. VASP, in r²SCAN+rVV10 without spin, then relaxed each glass's atoms and volume at 0 K. Springs kept the hot anions from pairing. So fast a quench leaves more disorder than a real glass has, and the composition may really crystallise or unmix.", "cell": "Number 5 of 6. One cell's values scatter about the glass's.", "atoms_in_the_cell": {"Ga": 12, "O": 64, "Sn": 23}, "structure": {"method": "A learned potential's quench, last relaxed in r²SCAN+rVV10 by our DFT code.", "cubic_cell_side_angstrom": 10.737, "positions_angstrom": {"Ga": [[5.1, 3.55, 2.35], [4.72, 4.75, 7.14], [2.45, 7.7, 6.6], [10.71, 5.55, 3.9], [2.93, 8.4, 9.74], [7.49, 4.97, 4.1], [2.42, 5.75, 9.19], [10.72, 2.22, 3.84], [7.95, 4.73, 7.35], [2.96, 8.79, 4.06], [0.78, 4.34, 6.46], [10.59, 9.2, 2.89]], "O": [[4.57, 9.1, 9.89], [10.0, 4.7, 0.37], [1.31, 9.78, 3.88], [10.29, 0.94, 5.13], [7.6, 3.95, 5.66], [8.19, 0.48, 6.84], [9.25, 0.05, 9.83], [2.65, 6.85, 10.7], [5.77, 9.01, 1.88], [9.14, 10.3, 3.04], [4.69, 8.1, 4.28], [4.4, 5.35, 2.84], [7.5, 5.22, 0.4], [0.44, 0.35, 7.7], [3.29, 0.03, 8.12], [9.75, 9.06, 5.48], [2.31, 1.26, 5.45], [6.92, 9.4, 4.57], [10.53, 5.91, 5.75], [0.06, 7.17, 0.06], [5.01, 3.04, 6.46], [7.87, 2.72, 7.97], [4.04, 4.84, 8.92], [1.47, 9.52, 9.77], [0.8, 8.39, 7.05], [2.97, 7.93, 2.34], [9.16, 5.2, 8.65], [6.75, 6.62, 3.75], [4.92, 3.96, 0.5], [0.02, 7.37, 2.89], [1.91, 4.28, 10.37], [2.68, 4.34, 6.18], [9.46, 2.28, 2.42], [2.85, 9.38, 5.89], [4.9, 5.85, 5.71], [5.63, 8.38, 7.19], [9.1, 5.04, 3.15], [6.92, 7.1, 9.42], [2.5, 2.5, 8.32], [5.25, 1.61, 1.86], [5.4, 0.6, 6.67], [9.41, 7.94, 8.67], [6.61, 10.41, 9.58], [8.06, 2.32, 0.22], [5.32, 6.9, 0.6], [0.99, 5.37, 8.14], [7.93, 6.64, 6.36], [2.75, 1.38, 0.13], [7.08, 1.27, 4.4], [3.1, 7.28, 8.23], [0.02, 2.01, 9.82], [4.08, 10.55, 3.56], [5.13, 2.02, 9.35], [10.72, 10.02, 1.16], [7.29, 0.13, 1.38], [1.25, 1.7, 2.64], [6.87, 3.81, 2.77], [2.35, 6.92, 4.94], [0.38, 3.77, 4.68], [1.58, 5.25, 2.9], [3.84, 3.11, 3.69], [10.49, 3.16, 7.5], [8.46, 8.29, 0.44], [6.31, 4.88, 8.14]], "Sn": [[0.09, 4.0, 9.4], [1.71, 0.77, 9.3], [9.76, 7.47, 6.75], [6.83, 2.06, 6.33], [0.93, 10.22, 5.9], [3.51, 3.04, 10.08], [6.22, 7.58, 5.5], [8.54, 10.56, 4.95], [5.19, 9.99, 8.15], [8.54, 3.88, 1.52], [1.47, 6.76, 1.58], [10.24, 9.04, 10.16], [5.03, 7.22, 2.53], [6.05, 10.65, 3.08], [6.28, 1.36, 0.06], [9.22, 0.69, 1.17], [9.47, 1.42, 8.18], [3.2, 5.14, 4.42], [3.62, 1.65, 6.88], [6.48, 8.62, 10.73], [8.84, 6.48, 10.19], [2.91, 1.36, 3.48], [5.82, 5.46, 10.03]]}}, "density": {"method": "The volume that VASP's r²SCAN+rVV10 gave after the learned potential's quench.", "known_error": "It was 4% from the measured density (root mean square) in 45 oxide glasses and dense films.", "g_per_cm3": 6.16}, "thermal_conductivity": {"method": "Calculated by the harmonic theory of Allen and Feldman, in r²SCAN+rVV10 without spin, by our plane-wave PAW DFT code. That relaxed the cell's atoms again at its volume, to 0.003 eV/Å, and found its force constants by perturbation theory, at 500 eV and Γ. They were interpolated to 4×4×4 wavevectors, with the long-ranged forces of the Born charges. A mode's diffusivity sums its couplings to the others by the heat flux, and we gave that sum's delta function a Gaussian's standard deviation of 1.1 meV, which is four spacings of the lower half of the modes. The modes have Bose–Einstein statistics, and the structure is frozen at every temperature. Anharmonicity, the long free paths of sound waves, any electrons' heat and a film's interfaces are left out.", "known_error": "It usually reads low, and it failed its check on films. For about 55 bulk oxide glasses at room temperature, it gave a median 0.8 of the measured value, and 0.65 to 1.1 for eight in ten. About a quarter of those were measured as diffusivities, which we multiplied by our own heat capacities. For 19 oxide and nitride films the median was 0.8 too, but that range was 0.5 to 1.6, and it predicted the changes between one laboratory's films no better than assuming none. In–Zn and In–Ga–Zn oxides read 0.45 to 0.75, and no oxide of Hf or Zr could be checked. Other temperatures are nearly unchecked, and the cold values can be much lower still, as Si₃N₄'s was at 100 K.", "at_300_k_w_per_m_k": 0.779, "along_x_y_and_z_at_300_k_w_per_m_k": [0.796, 0.799, 0.742], "by_temperature_w_per_m_k": {"100 K": 0.41, "150 K": 0.554, "200 K": 0.656, "250 K": 0.728, "300 K": 0.779, "400 K": 0.843, "500 K": 0.878, "600 K": 0.899}}, "dielectric_response": {"method": "Perturbation theory in r²SCAN+rVV10 by our DFT code, on a shifted 2×2×2 mesh, with the ions' part from the harmonic modes at Γ. One soft mode can dominate that part in a cell.", "known_error": "These weren't themselves checked against measurements. In 356 oxide cells both constants were a median 2% above those of a method in VASP, whose static constant erred by about 25% against measured oxides. That one was 1.6 to 1.8 times too high for five of nine films with much La or Zr, and only 0.4 to 0.6 of the four highest measured constants, those of Nb₂O₅, SrTa₂O₆, LaLuO₃ and a bismuth borate.", "electronic_dielectric_constant": 4.08, "static_dielectric_constant": 12.5, "mean_born_charges_e": {"Ga": 3.04, "O": -2.03, "Sn": 4.06}}, "run_times": ["r²SCAN+rVV10 relaxation, perturbation theory with a field and Allen–Feldman sums in our DFT code (99 atoms): 617 s on 16 vCPUs (AMD EPYC)."]}